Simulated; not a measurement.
{"material": "amorphous As₃₀Ge₂₀Sb₂₀Te₃₀", "nominal_atomic_percent": {"As": 30.0, "Ge": 20.0, "Sb": 20.0, "Te": 30.0}, "how_its_cells_were_made": "A learned potential (a NEP) cooled 6 melts of about 100 atoms (starting temperature 1200 K) at 0.7 K/ps, under 0.3 GPa, and another, PET-MAD, annealed them. VASP, in r²SCAN+rVV10 without spin, then relaxed each glass's atoms and volume at 0 K. The melts were cooled under a load, which was chosen to bring six trial glasses near their measured densities. So fast a quench leaves more disorder than a real glass has, and the composition may really crystallise or unmix.", "cell": "Number 4 of 6. One cell's values scatter about the glass's.", "atoms_in_the_cell": {"As": 30, "Ge": 20, "Sb": 20, "Te": 30}, "structure": {"method": "A learned potential's quench, last relaxed in r²SCAN+rVV10 by our DFT code.", "cubic_cell_side_angstrom": 14.573, "positions_angstrom": {"As": [[8.15, 9.37, 3.04], [5.38, 6.35, 9.49], [13.14, 3.97, 3.38], [13.91, 8.7, 7.95], [10.62, 9.57, 5.53], [3.4, 4.68, 1.02], [3.12, 9.51, 7.26], [3.75, 13.42, 8.28], [9.03, 7.45, 1.82], [4.38, 3.93, 3.17], [12.82, 1.0, 11.71], [13.37, 5.92, 4.86], [5.73, 5.86, 3.87], [5.17, 0.96, 0.77], [1.19, 3.93, 1.91], [7.74, 0.06, 9.43], [4.85, 11.26, 7.66], [12.68, 4.39, 6.78], [9.74, 2.24, 2.82], [8.2, 6.42, 12.13], [11.43, 12.66, 13.62], [10.53, 14.5, 2.65], [10.45, 9.09, 9.81], [14.43, 9.89, 12.5], [2.42, 12.91, 4.6], [11.82, 2.01, 9.61], [11.32, 13.63, 11.41], [3.04, 12.63, 2.18], [11.91, 4.87, 1.46], [6.54, 7.93, 11.02]], "Ge": [[10.57, 0.05, 0.15], [8.1, 2.36, 8.69], [12.19, 7.32, 1.66], [10.13, 6.79, 10.6], [9.25, 11.19, 1.83], [11.48, 8.52, 7.61], [12.2, 8.9, 3.68], [5.32, 14.5, 9.91], [8.02, 9.14, 9.44], [5.97, 9.7, 1.89], [9.23, 0.42, 11.4], [11.36, 2.77, 4.67], [4.05, 2.76, 14.07], [1.22, 1.62, 1.03], [0.16, 9.93, 10.0], [6.19, 2.58, 2.26], [2.46, 9.08, 9.57], [10.91, 6.13, 7.03], [6.97, 6.15, 1.81], [3.15, 0.49, 2.02]], "Sb": [[4.09, 2.3, 10.06], [0.53, 12.1, 1.38], [2.71, 6.46, 10.04], [9.63, 3.04, 10.86], [2.34, 9.47, 13.37], [4.94, 12.03, 5.07], [2.62, 12.92, 10.74], [11.8, 11.93, 5.64], [4.94, 7.5, 7.05], [13.62, 4.05, 9.36], [14.46, 10.99, 6.63], [7.66, 1.83, 4.4], [8.67, 8.41, 13.9], [14.23, 4.97, 14.52], [3.99, 10.41, 11.23], [8.18, 12.5, 7.8], [1.4, 6.47, 4.4], [8.66, 11.64, 13.77], [0.57, 2.41, 5.9], [7.45, 4.55, 5.45]], "Te": [[13.93, 0.04, 1.82], [10.93, 12.28, 8.31], [1.06, 1.42, 8.36], [9.91, 1.78, 6.89], [5.7, 3.14, 7.9], [4.25, 9.58, 3.89], [11.5, 8.4, 13.92], [7.48, 8.97, 6.94], [2.28, 5.58, 6.83], [4.97, 13.82, 12.38], [5.62, 3.55, 12.12], [8.98, 5.53, 8.61], [3.14, 0.91, 4.63], [1.79, 1.83, 13.06], [2.65, 6.71, 12.82], [9.84, 5.77, 4.62], [7.58, 4.01, 0.52], [11.86, 11.13, 2.24], [5.36, 7.63, 0.44], [8.29, 13.22, 3.2], [0.21, 7.5, 1.08], [11.65, 2.27, 13.73], [12.93, 0.74, 5.45], [5.75, 11.57, 0.12], [0.48, 12.43, 13.12], [12.57, 5.99, 11.19], [8.05, 0.03, 13.72], [7.44, 11.51, 10.31], [14.46, 12.42, 9.29], [0.23, 9.26, 4.15]]}}, "density": {"method": "The volume that VASP's r²SCAN+rVV10 gave after the learned potential's quench.", "known_error": "It was about 4% under the measured density in 32 chalcogenide glasses and films.", "g_per_cm3": 5.35}, "thermal_conductivity": {"method": "Calculated by the harmonic theory of Allen and Feldman, in r²SCAN+rVV10 without spin, by our plane-wave PAW DFT code. That relaxed the cell's atoms again at its volume, to 0.003 eV/Å, and found its force constants by perturbation theory, at 300 eV and Γ. They were interpolated to 4×4×4 wavevectors. The long-ranged forces of the Born charges are left out in this cell, where the filled and empty levels at that k-point, which may be a defect's, lie within 0.5 eV, and the levels there are smeared by 0.05 eV. A mode's diffusivity sums its couplings to the others by the heat flux, and we gave that sum's delta function a Gaussian's standard deviation of 0.37 meV, which is four spacings of the lower half of the modes. The modes have Bose–Einstein statistics, and the structure is frozen at every temperature. Anharmonicity, the long free paths of sound waves, any electrons' heat and a film's interfaces are left out.", "known_error": "It usually reads low, and it failed its check on changes. For about 35 chalcogenide glasses and films at room temperature, it gave a median of about 0.75 of the measured value, and 0.6 to 1.15 for eight in ten. Most bulk selenides read about 0.7, as did Ge₂Sb₂Te₅, the best-measured film, while one laboratory's films and two Te-rich glasses mostly read high. It followed the changes among bulk Ge–Ga–Se glasses, but among like tellurides it did worse than assuming none. Other temperatures are unchecked, and many such glasses soften or crystallise below 600 K.", "at_300_k_w_per_m_k": 0.141, "along_x_y_and_z_at_300_k_w_per_m_k": [0.137, 0.139, 0.148], "by_temperature_w_per_m_k": {"100 K": 0.131, "150 K": 0.137, "200 K": 0.139, "250 K": 0.14, "300 K": 0.141, "400 K": 0.142, "500 K": 0.142, "600 K": 0.142}}, "run_times": ["r²SCAN+rVV10 relaxation, perturbation theory and Allen–Feldman sums in our DFT code (100 atoms): 1,040 s on 16 vCPUs (AMD EPYC)."]}